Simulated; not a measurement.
{"formula": "Al3BC3", "space_group": "P6_3cm", "property": "electric field gradients and quadrupole couplings", "method": {"name": "r²SCAN", "program": "dft", "known_error": "In our tests on 74 crystals, 83 quadrupole couplings of various elements lay typically 10% from the measured ones, and within 25% four times in five, though small ones can be far off."}, "notes": ["The gradients are for atoms at rest. Vzz is the tensor's principal value of largest size. A coupling is the size of eQVzz/h, for the isotope's tabulated quadrupole moment Q (Stone, IAEA, INDC(NDS)-0833, 2021). A site's number counts its element's sites in the structure's order.", "The remaining notes are on the crystal's structure and ground state.", "The gap in r²SCAN is typically 20 to 30% too narrow, by our tests."], "values": {"sites": {"Al1": {"Vzz_1e21_V_per_m2": 4.78, "asymmetry": 0.0, "Vzz_axis": "along c (towards a neighbouring C)", "isotope": "27Al", "quadrupole_coupling_size_MHz": 16.9, "highest_NQR_line_MHz": 5.08}, "Al2": {"Vzz_1e21_V_per_m2": 6.36, "asymmetry": 0.0, "Vzz_axis": "along c", "isotope": "27Al", "quadrupole_coupling_size_MHz": 22.5, "highest_NQR_line_MHz": 6.76}, "Al3": {"Vzz_1e21_V_per_m2": -1.38, "asymmetry": 0.35, "Vzz_axis": "towards a neighbouring C", "isotope": "27Al", "quadrupole_coupling_size_MHz": 4.9, "highest_NQR_line_MHz": 1.44}, "Al4": {"Vzz_1e21_V_per_m2": 1.5, "asymmetry": 0.37, "Vzz_axis": "at 54° to its shortest bond (to C)", "isotope": "27Al", "quadrupole_coupling_size_MHz": 5.33, "highest_NQR_line_MHz": 1.56}, "B1": {"Vzz_1e21_V_per_m2": -4.26, "asymmetry": 0.0, "isotope": "11B", "quadrupole_coupling_size_MHz": 4.18, "highest_NQR_line_MHz": 2.09}, "B2": {"Vzz_1e21_V_per_m2": -4.25, "asymmetry": 0.0, "isotope": "11B", "quadrupole_coupling_size_MHz": 4.18, "highest_NQR_line_MHz": 2.09}, "C1": {"Vzz_1e21_V_per_m2": -0.74, "asymmetry": 0.0}, "C2": {"Vzz_1e21_V_per_m2": -1.06, "asymmetry": 0.0}, "C3": {"Vzz_1e21_V_per_m2": -0.79, "asymmetry": 0.0}, "C4": {"Vzz_1e21_V_per_m2": -0.79, "asymmetry": 0.0}, "C5": {"Vzz_1e21_V_per_m2": 0.61, "asymmetry": 0.1}}}, "structure": {"cell": {"a": 5.901, "c": 15.854}, "sites": [["Al", "2a", 0, 0, 0], ["Al", "4b", "1/3", "2/3", 0.0288], ["Al", "6c", 0.3201, 0, 0.1442], ["Al", "6c", 0.3474, 0, 0.8894], ["B", "2a", 0, 0, 0.2767], ["B", "4b", "1/3", "2/3", 0.2608], ["C", "2a", 0, 0, 0.186], ["C", "2a", 0, 0, 0.3665], ["C", "4b", "1/3", "2/3", 0.1702], ["C", "4b", "1/3", "2/3", 0.3512], ["C", "6c", 0.3331, 0, 0.0169]], "relaxed_in": "r²SCAN", "starting_structure": "a calculated one from the Alexandria database"}, "ground_state": {"method": "r²SCAN", "program": "dft", "energy_above_hull_meV_per_atom": 0, "magnetic_order": "none"}, "notes_on_the_results": {"notes": ["By Löwdin's projections, Al1's p orbital along the axis of Vzz holds 0.43 electrons, and the two across it 0.52 each on average; Al2's p orbital along the axis of Vzz holds 0.41 electrons, and the two across it 0.53 each on average; Al4's p orbital along the axis of Vzz holds 0.44 electrons, and the two across it 0.48 each on average. These counts move charge from anions to cations, so they compare only between sites with like neighbours, and to about 0.03 electron. In our tests an imbalance of under 0.2 electron followed the gradient poorly."]}, "run_times": {"this_property": ["r²SCAN single point with electric field gradients (42 atoms, 147 k-points): 8 s on 16 vCPUs (AMD EPYC).", "r²SCAN single point (42 atoms, 147 k-points): 17 s on 16 vCPUs (AMD EPYC).", "Together these used 6.7 vCPU-minutes."]}}